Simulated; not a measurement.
{"material": "amorphous Si₄₂Al₄₀Zr₁₈ oxide", "nominal_atomic_percent": {"Al": 14.29, "O": 64.29, "Si": 15.0, "Zr": 6.43}, "how_its_cells_were_made": "The learned potential PET-MAD-S 1.6 cooled 6 melts of about 98 atoms (starting temperature 3800 to 4300 K) at 83 to 95 K/ps, with its pressure corrected to DFT's, to 45% of their starting temperature, and then to 300 K in a few ps. VASP, in r²SCAN+rVV10 without spin, then relaxed each glass's atoms and volume at 0 K. Springs kept the hot anions from pairing. So fast a quench leaves more disorder than a real glass has, and the composition may really crystallise or unmix.", "cell": "Number 5 of 6. One cell's values scatter about the glass's.", "atoms_in_the_cell": {"Al": 14, "O": 63, "Si": 14, "Zr": 7}, "structure": {"method": "A learned potential's quench, last relaxed in r²SCAN+rVV10 by our DFT code.", "cubic_cell_side_angstrom": 10.91, "positions_angstrom": {"Al": [[2.79, 3.85, 7.67], [4.11, 0.63, 5.61], [0.64, 6.5, 3.25], [1.36, 6.55, 8.22], [0.2, 8.35, 5.94], [10.43, 9.92, 10.86], [8.61, 8.41, 0.99], [2.19, 6.03, 5.72], [5.46, 0.05, 7.93], [3.08, 0.76, 9.57], [10.72, 9.46, 3.21], [8.23, 2.47, 5.73], [9.53, 8.34, 8.53], [1.88, 9.09, 9.3]], "O": [[5.26, 7.47, 7.78], [9.01, 6.88, 1.62], [4.8, 1.0, 9.24], [9.78, 9.69, 1.63], [6.84, 3.45, 6.03], [1.09, 3.68, 0.34], [4.64, 5.49, 9.48], [5.04, 7.91, 10.33], [0.43, 8.15, 8.69], [2.64, 1.44, 0.22], [5.0, 1.48, 2.26], [10.25, 0.08, 9.54], [7.98, 7.54, 8.27], [5.54, 1.25, 6.62], [1.56, 5.35, 4.21], [1.3, 9.68, 6.12], [3.41, 9.88, 9.94], [7.61, 1.37, 9.35], [2.72, 5.59, 7.39], [0.78, 6.83, 6.52], [4.35, 3.6, 7.02], [9.6, 3.08, 6.67], [5.72, 5.58, 0.99], [9.87, 10.63, 4.18], [1.4, 9.84, 2.64], [10.53, 5.1, 2.6], [7.23, 0.02, 3.96], [0.19, 1.14, 6.95], [0.05, 7.96, 4.17], [0.66, 5.34, 9.24], [3.6, 4.03, 0.44], [9.67, 4.85, 0.09], [3.52, 8.82, 1.39], [5.46, 10.36, 0.57], [1.33, 3.61, 6.79], [6.68, 8.78, 6.2], [1.18, 9.26, 0.09], [8.29, 8.33, 4.12], [8.47, 2.48, 4.04], [6.72, 6.27, 3.32], [5.43, 3.97, 3.0], [9.24, 8.71, 10.28], [7.49, 0.85, 1.42], [7.93, 4.45, 1.98], [6.53, 9.75, 8.56], [2.85, 2.98, 2.89], [4.28, 10.1, 6.87], [0.37, 2.54, 4.64], [10.29, 2.96, 9.33], [2.64, 2.84, 9.13], [4.6, 2.31, 4.74], [4.34, 10.46, 4.28], [5.97, 3.34, 10.6], [5.65, 8.54, 3.68], [1.88, 10.77, 8.46], [10.57, 2.04, 2.07], [8.31, 0.83, 6.54], [7.1, 8.68, 1.8], [1.36, 7.3, 1.88], [2.59, 1.13, 6.21], [3.31, 7.3, 5.27], [9.64, 8.96, 6.78], [2.8, 7.52, 9.01]], "Si": [[5.41, 2.83, 6.16], [6.69, 8.33, 7.79], [1.51, 0.16, 6.87], [4.43, 9.23, 0.1], [1.9, 8.78, 1.56], [4.42, 2.71, 3.13], [0.2, 2.67, 6.22], [7.05, 7.85, 3.24], [5.02, 4.61, 10.8], [2.5, 3.0, 10.77], [4.39, 7.04, 9.11], [6.45, 5.03, 2.34], [10.87, 4.22, 10.13], [9.26, 5.31, 1.56]], "Zr": [[9.37, 1.46, 8.45], [6.3, 1.39, 10.77], [8.32, 9.97, 5.42], [4.62, 8.67, 5.44], [8.95, 1.13, 2.81], [5.78, 10.53, 2.7], [0.87, 3.33, 2.95]]}}, "density": {"method": "The volume that VASP's r²SCAN+rVV10 gave after the learned potential's quench.", "known_error": "It was 4% from the measured density (root mean square) in 45 oxide glasses and dense films.", "g_per_cm3": 3.09}, "thermal_conductivity": {"method": "Calculated by the harmonic theory of Allen and Feldman, in r²SCAN+rVV10 without spin, by our plane-wave PAW DFT code. That relaxed the cell's atoms again at its volume, to 0.003 eV/Å, and found its force constants by perturbation theory, at 500 eV and Γ. They were interpolated to 4×4×4 wavevectors, with the long-ranged forces of the Born charges. A mode's diffusivity sums its couplings to the others by the heat flux, and we gave that sum's delta function a Gaussian's standard deviation of 1.4 meV, which is four spacings of the lower half of the modes. The modes have Bose–Einstein statistics, and the structure is frozen at every temperature. Anharmonicity, the long free paths of sound waves, any electrons' heat and a film's interfaces are left out.", "known_error": "It usually reads low, and it failed its check on films. For about 55 bulk oxide glasses at room temperature, it gave a median 0.8 of the measured value, and 0.65 to 1.1 for eight in ten. About a quarter of those were measured as diffusivities, which we multiplied by our own heat capacities. For 19 oxide and nitride films the median was 0.8 too, but that range was 0.5 to 1.6, and it predicted the changes between one laboratory's films no better than assuming none. In–Zn and In–Ga–Zn oxides read 0.45 to 0.75, and no oxide of Hf or Zr could be checked. Other temperatures are nearly unchecked, and the cold values can be much lower still, as Si₃N₄'s was at 100 K.", "at_300_k_w_per_m_k": 0.883, "along_x_y_and_z_at_300_k_w_per_m_k": [0.963, 0.816, 0.869], "by_temperature_w_per_m_k": {"100 K": 0.409, "150 K": 0.586, "200 K": 0.715, "250 K": 0.811, "300 K": 0.883, "400 K": 0.979, "500 K": 1.04, "600 K": 1.08}}, "dielectric_response": {"method": "Perturbation theory in r²SCAN+rVV10 by our DFT code, on a shifted 2×2×2 mesh, with the ions' part from the harmonic modes at Γ. One soft mode can dominate that part in a cell.", "known_error": "These weren't themselves checked against measurements. In 356 oxide cells both constants were a median 2% above those of a method in VASP, whose static constant erred by about 25% against measured oxides. That one was 1.6 to 1.8 times too high for five of nine films with much La or Zr, and only 0.4 to 0.6 of the four highest measured constants, those of Nb₂O₅, SrTa₂O₆, LaLuO₃ and a bismuth borate.", "electronic_dielectric_constant": 2.76, "static_dielectric_constant": 7.43, "mean_born_charges_e": {"Al": 2.76, "O": -1.86, "Si": 3.32, "Zr": 4.58}}, "run_times": ["r²SCAN+rVV10 relaxation, perturbation theory with a field and Allen–Feldman sums in our DFT code (98 atoms): 344 s on 16 vCPUs (AMD EPYC)."]}